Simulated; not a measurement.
{"formula": "Fe2TiSn", "space_group": "P4/mmm", "property": "magnetic ground state among collinear orders", "method": {"name": "r²SCAN", "program": "dft", "known_error": "On metals of V to Ni other than oxides and halides in our tests, it told rightly whether a magnet has a net moment or is an antiferromagnet in 82 of 96, made strong magnets' net moments 14% too large on average, and gave moments to 13 of 22 that have no magnetic order. Its competing phases and elements may have used any of our builds. Put on one zero, their energies agreed within 0.13 meV per atom in nine of ten, but about one magnetic run in fifty ended in another state."}, "notes": ["The moments are spins alone, and a site's is that within a sphere whose radius is about 0.4 of its atom's shortest bond.", "The values with spin–orbit coupling rest on a further run, with no atom moved and the spins started along c. All the others leave it out.", "Moments that are too large can reverse the polarisation's sign, as they do in iron.", "r²SCAN puts the magnetic metals Cr, Fe and Co too low in energy beside many of their compounds, so one that has been made can seem unstable, most of all where that element is among its competing phases.", "In our tests r²SCAN made most magnetic metals' net moments too large, a few by over half. A weak moment can be several times too large, and even a large one may not be real."], "caution": "Some of these results are doubtful; see the notes after them.", "structure": {"cell": {"a": 3.99, "c": 3.863}, "sites": [["Fe", "2e", 0, 0.5, 0.5], ["Ti", "1a", 0, 0, 0], ["Sn", "1c", 0.5, 0.5, 0]], "relaxed_in": "r²SCAN", "starting_structure": "a calculated one from the Open Quantum Materials Database"}, "values": {"magnetic_order": "ferrimagnetic", "kind_of_order_is_decided_in_this_method": true, "net_moment_μB_per_formula_unit": 4.24, "magnetisation_T": 0.8, "site_moments_μB": {"Fe": 2.76, "Ti": -0.82}, "spin_polarisation_at_fermi_level_percent": -2, "with_spin_orbit": {"sizes_of_spin_moments_μB": {"Fe": 2.76, "Ti": 0.82}, "net_spin_moment_μB_per_formula_unit": 4.24}, "without_it_on_the_same_k_points": {"sizes_of_spin_moments_μB": {"Fe": 2.76, "Ti": 0.82}, "net_spin_moment_μB_per_formula_unit": 4.24}, "list_of_orders": [{"order": "parallel spins on Fe with Ti opposed", "energy_meV_per_magnetic_atom": 0}, {"order": "spins opposed in none of the Fe–Fe pairs at 2.82 Å, half at 3.86 Å and none at 3.99 Å", "energy_meV_per_magnetic_atom": 43}, {"order": "spins opposed in none of the Fe–Fe pairs at 2.82 Å, all at 3.86 Å and none at 3.99 Å", "energy_meV_per_magnetic_atom": 82}, {"order": "spins opposed in half of the Fe–Fe pairs at 2.82 Å, all at 3.86 Å and half at 3.99 Å", "energy_meV_per_magnetic_atom": 83}, {"order": "spins opposed in all of the Fe–Fe pairs at 2.82 Å, none at 3.86 Å and none at 3.99 Å", "energy_meV_per_magnetic_atom": 129}]}, "ground_state": {"method": "r²SCAN", "program": "dft", "energy_above_hull_meV_per_atom": 106}, "notes_on_the_results": {"notes": ["By their coarse meshes of k-points, the list's energies can be several meV off.", "The polarisation is averaged over about 0.1 eV, and is negative since it favours the minority spin.", "The crystal's relaxation moved far from the starting structure.", "Another structure of this formula, a measured one (COD 1523643) in space group Fm-3m, lies 37 meV per atom below the crystal.", "This is the lowest state found from 17 collinear starts. The list's distances and energies, per Fe, are from rougher runs with fewer k-points, on the structure relaxed from parallel spins. With the two compared states relaxed and with the full k-points, the best other state whose large spins aren't parallel (spins opposed in none of the pairs at 2.82 Å, all at 3.86 Å and none at 3.99 Å) lies 5.7 meV per Fe higher. That state (spins opposed in none of the pairs at 2.82 Å, all at 3.86 Å and none at 3.99 Å) ends in a cell of another shape, which differs from this one by a strain of up to 15%, so the difference isn't a coupling of the spins alone. The list leaves out further states, from +96 up.", "A start with parallel spins that is relaxed from the best other state's structure reaches no clearly lower form."]}}